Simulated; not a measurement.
{"series": "On CuCl₂(001), one Cu atom takes one OH after another", "what_changes": "their number", "about": "These values are gathered from the members' own records, and the series may have further members that aren't given here. A pair of members is compared in the methods that have both. The methods disagree on it if two put it in opposite orders, each by more than any stated margin, and it's otherwise too close to tell if one is within that margin. Signs are counted likewise. A percentage is null where the mean size is within the margin. Agreement between methods doesn't show that they're right.", "quantities": [{"quantity": "the energy to take up the last ligand from its acid, in eV", "methods_and_checks": ["A model of a step in thermal atomic layer etching. Materials and reagents are varied systematically, so this pair needn't be a known or workable etch. Each value is the energy of its equation's right side less the left, so a large positive one is a very unfavourable step. What isn't in square brackets is a gas. Each gas is the one written molecule, though some would condense or form dimers, as those of Al and Ga do strongly. Plane-wave PAW DFT, with no zero-point terms. Learned potentials proposed the structures, r²SCAN+rVV10 converged them, and any other method is a single point on those. RPBE has no dispersion term, so can put a state that dispersion binds, as it does a large adsorbed molecule, far too high. This sort missed our check against the temperatures at which chlorosilanes and TiCl₄ begin to etch fluoride powders, which tests only an order. Over 17 cases, the energy of an atom's whole removal from one flat face in r²SCAN+rVV10 put 28 of 38 like pairs (74%) in the measured order, where the mark was 75% and chance gives 50%. Those cases rest on seven slabs, and no other ligand or sort of surface was tested. With two or more ligands on the atom, one search alone can miss a far lower form. "], "members": [{"member": "1", "note": "[surface] + H₂O → [Cu with 1 OH] + HCl. RPBE and rev-vdW-DF2 are less sure here.", "r²SCAN+rVV10": 0.47, "HSE06-D3(BJ)": 0.56, "rev-vdW-DF2": 0.49, "RPBE": 0.34}, {"member": "2", "note": "[Cu with 1 OH] + H₂O → [Cu with 2 OH] + HCl. With 2 OH, 1 OH lies under the surface, and no way there was calculated. So that state's energy isn't that of binding on top. RPBE and rev-vdW-DF2 are less sure here. Its own record lists a doubt.", "r²SCAN+rVV10": 0.47, "HSE06-D3(BJ)": 0.56, "rev-vdW-DF2": 0.51, "RPBE": 0.39}], "agreement": {"margin": 0.03, "all methods but RPBE": {"on_each_member's_sign": {"agree": 2, "disagree": 0}, "on_each_pair's_order": {"agree": 0, "disagree": 0, "too_close_to_tell": 1}}, "all methods": {"on_each_member's_sign": {"agree": 2, "disagree": 0}, "on_each_pair's_order": {"agree": 0, "disagree": 0, "too_close_to_tell": 1}}, "HSE06-D3(BJ) against r²SCAN+rVV10": {"on_each_member's_sign": {"agree": 2, "disagree": 0}, "on_each_pair's_order": {"agree": 0, "disagree": 0, "too_close_to_tell": 1}, "mean_difference": 0.09, "mean_absolute_difference_as_percent_of_the_mean_size": 19.1, "mean_absolute_difference_in_changes_between_members_as_percent_of_their_mean_size": null}, "rev-vdW-DF2 against r²SCAN+rVV10": {"on_each_member's_sign": {"agree": 2, "disagree": 0}, "on_each_pair's_order": {"agree": 0, "disagree": 0, "too_close_to_tell": 1}, "mean_difference": 0.03, "mean_absolute_difference_as_percent_of_the_mean_size": 6.4, "mean_absolute_difference_in_changes_between_members_as_percent_of_their_mean_size": null}, "RPBE against r²SCAN+rVV10": {"on_each_member's_sign": {"agree": 2, "disagree": 0}, "on_each_pair's_order": {"agree": 0, "disagree": 0, "too_close_to_tell": 1}, "mean_difference": -0.105, "mean_absolute_difference_as_percent_of_the_mean_size": 22.3, "mean_absolute_difference_in_changes_between_members_as_percent_of_their_mean_size": null}}}, {"quantity": "the energy for the atom to leave with its ligands, in eV", "methods_and_checks": ["A model of a step in thermal atomic layer etching. Materials and reagents are varied systematically, so this pair needn't be a known or workable etch. Each value is the energy of its equation's right side less the left, so a large positive one is a very unfavourable step. What isn't in square brackets is a gas. Each gas is the one written molecule, though some would condense or form dimers, as those of Al and Ga do strongly. Plane-wave PAW DFT, with no zero-point terms. Learned potentials proposed the structures, r²SCAN+rVV10 converged them, and any other method is a single point on those. RPBE has no dispersion term, so can put a state that dispersion binds, as it does a large adsorbed molecule, far too high. This sort missed our check against the temperatures at which chlorosilanes and TiCl₄ begin to etch fluoride powders, which tests only an order. Over 17 cases, the energy of an atom's whole removal from one flat face in r²SCAN+rVV10 put 28 of 38 like pairs (74%) in the measured order, where the mark was 75% and chance gives 50%. Those cases rest on seven slabs, and no other ligand or sort of surface was tested. With two or more ligands on the atom, one search alone can miss a far lower form. "], "members": [{"member": "1", "note": "[Cu with 1 OH] → [vacancy] + CuCl(OH). HSE06-D3(BJ), RPBE and rev-vdW-DF2 are less sure here.", "r²SCAN+rVV10": 3.84, "HSE06-D3(BJ)": 3.96, "rev-vdW-DF2": 3.01, "RPBE": 1.65}, {"member": "2", "note": "[Cu with 2 OH] → [vacancy] + Cu(OH)₂. With 2 OH, 1 OH lies under the surface, and no way there was calculated. So that state's energy isn't that of binding on top. HSE06-D3(BJ), RPBE and rev-vdW-DF2 are less sure here. Its own record lists a doubt.", "r²SCAN+rVV10": 4.18, "HSE06-D3(BJ)": 4.28, "rev-vdW-DF2": 3.24, "RPBE": 2.03}], "agreement": {"margin": 0.03, "all methods but RPBE": {"on_each_member's_sign": {"agree": 2, "disagree": 0}, "on_each_pair's_order": {"agree": 1, "disagree": 0}}, "all methods": {"on_each_member's_sign": {"agree": 2, "disagree": 0}, "on_each_pair's_order": {"agree": 1, "disagree": 0}}, "HSE06-D3(BJ) against r²SCAN+rVV10": {"on_each_member's_sign": {"agree": 2, "disagree": 0}, "on_each_pair's_order": {"agree": 1, "disagree": 0}, "mean_difference": 0.11, "mean_absolute_difference_as_percent_of_the_mean_size": 2.7, "mean_absolute_difference_in_changes_between_members_as_percent_of_their_mean_size": 5.9}, "rev-vdW-DF2 against r²SCAN+rVV10": {"on_each_member's_sign": {"agree": 2, "disagree": 0}, "on_each_pair's_order": {"agree": 1, "disagree": 0}, "mean_difference": -0.885, "mean_absolute_difference_as_percent_of_the_mean_size": 22.1, "mean_absolute_difference_in_changes_between_members_as_percent_of_their_mean_size": 32.4}, "RPBE against r²SCAN+rVV10": {"on_each_member's_sign": {"agree": 2, "disagree": 0}, "on_each_pair's_order": {"agree": 1, "disagree": 0}, "mean_difference": -2.17, "mean_absolute_difference_as_percent_of_the_mean_size": 54.1, "mean_absolute_difference_in_changes_between_members_as_percent_of_their_mean_size": 11.8}}}, {"quantity": "the energy of the whole removal from this site, in eV", "methods_and_checks": ["A model of a step in thermal atomic layer etching. Materials and reagents are varied systematically, so this pair needn't be a known or workable etch. Each value is the energy of its equation's right side less the left, so a large positive one is a very unfavourable step. What isn't in square brackets is a gas. Each gas is the one written molecule, though some would condense or form dimers, as those of Al and Ga do strongly. Plane-wave PAW DFT, with no zero-point terms. Learned potentials proposed the structures, r²SCAN+rVV10 converged them, and any other method is a single point on those. RPBE has no dispersion term, so can put a state that dispersion binds, as it does a large adsorbed molecule, far too high. This sort missed our check against the temperatures at which chlorosilanes and TiCl₄ begin to etch fluoride powders, which tests only an order. Over 17 cases, the energy of an atom's whole removal from one flat face in r²SCAN+rVV10 put 28 of 38 like pairs (74%) in the measured order, where the mark was 75% and chance gives 50%. Those cases rest on seven slabs, and no other ligand or sort of surface was tested. With two or more ligands on the atom, one search alone can miss a far lower form. "], "members": [{"member": "1", "note": "[surface] + H₂O → [vacancy] + CuCl(OH) + HCl. HSE06-D3(BJ), RPBE and rev-vdW-DF2 are less sure here.", "r²SCAN+rVV10": 4.32, "HSE06-D3(BJ)": 4.53, "rev-vdW-DF2": 3.5, "RPBE": 1.98}, {"member": "2", "note": "[surface] + 2 H₂O → [vacancy] + Cu(OH)₂ + 2 HCl. HSE06-D3(BJ), RPBE and rev-vdW-DF2 are less sure here. Its own record lists a doubt.", "r²SCAN+rVV10": 5.12, "HSE06-D3(BJ)": 5.41, "rev-vdW-DF2": 4.24, "RPBE": 2.75}], "agreement": {"margin": 0.03, "all methods but RPBE": {"on_each_member's_sign": {"agree": 2, "disagree": 0}, "on_each_pair's_order": {"agree": 1, "disagree": 0}}, "all methods": {"on_each_member's_sign": {"agree": 2, "disagree": 0}, "on_each_pair's_order": {"agree": 1, "disagree": 0}}, "HSE06-D3(BJ) against r²SCAN+rVV10": {"on_each_member's_sign": {"agree": 2, "disagree": 0}, "on_each_pair's_order": {"agree": 1, "disagree": 0}, "mean_difference": 0.25, "mean_absolute_difference_as_percent_of_the_mean_size": 5.3, "mean_absolute_difference_in_changes_between_members_as_percent_of_their_mean_size": 10.0}, "rev-vdW-DF2 against r²SCAN+rVV10": {"on_each_member's_sign": {"agree": 2, "disagree": 0}, "on_each_pair's_order": {"agree": 1, "disagree": 0}, "mean_difference": -0.85, "mean_absolute_difference_as_percent_of_the_mean_size": 18.0, "mean_absolute_difference_in_changes_between_members_as_percent_of_their_mean_size": 7.5}, "RPBE against r²SCAN+rVV10": {"on_each_member's_sign": {"agree": 2, "disagree": 0}, "on_each_pair's_order": {"agree": 1, "disagree": 0}, "mean_difference": -2.36, "mean_absolute_difference_as_percent_of_the_mean_size": 49.9, "mean_absolute_difference_in_changes_between_members_as_percent_of_their_mean_size": 3.7}}}, {"quantity": "the energy of the whole removal from the bulk crystal, in eV", "methods_and_checks": ["A model of a step in thermal atomic layer etching. Materials and reagents are varied systematically, so this pair needn't be a known or workable etch. Each value is the energy of its equation's right side less the left, so a large positive one is a very unfavourable step. What isn't in square brackets is a gas. Each gas is the one written molecule, though some would condense or form dimers, as those of Al and Ga do strongly. Plane-wave PAW DFT, with no zero-point terms. Learned potentials proposed the structures, r²SCAN+rVV10 converged them, and any other method is a single point on those. RPBE has no dispersion term, so can put a state that dispersion binds, as it does a large adsorbed molecule, far too high. This sort missed our check against the temperatures at which chlorosilanes and TiCl₄ begin to etch fluoride powders, which tests only an order. Over 17 cases, the energy of an atom's whole removal from one flat face in r²SCAN+rVV10 put 28 of 38 like pairs (74%) in the measured order, where the mark was 75% and chance gives 50%. Those cases rest on seven slabs, and no other ligand or sort of surface was tested. With two or more ligands on the atom, one search alone can miss a far lower form. "], "members": [{"member": "1", "note": "[Cu's share of the crystal] + H₂O → CuCl(OH) + HCl.", "r²SCAN+rVV10": 2.76, "HSE06-D3(BJ)": 2.93, "rev-vdW-DF2": 2.28, "RPBE": 1.26}, {"member": "2", "note": "[Cu's share of the crystal] + 2 H₂O → Cu(OH)₂ + 2 HCl. Its own record lists a doubt.", "r²SCAN+rVV10": 3.57, "HSE06-D3(BJ)": 3.81, "rev-vdW-DF2": 3.01, "RPBE": 2.02}], "agreement": {"margin": 0.03, "all methods but RPBE": {"on_each_member's_sign": {"agree": 2, "disagree": 0}, "on_each_pair's_order": {"agree": 1, "disagree": 0}}, "all methods": {"on_each_member's_sign": {"agree": 2, "disagree": 0}, "on_each_pair's_order": {"agree": 1, "disagree": 0}}, "HSE06-D3(BJ) against r²SCAN+rVV10": {"on_each_member's_sign": {"agree": 2, "disagree": 0}, "on_each_pair's_order": {"agree": 1, "disagree": 0}, "mean_difference": 0.205, "mean_absolute_difference_as_percent_of_the_mean_size": 6.5, "mean_absolute_difference_in_changes_between_members_as_percent_of_their_mean_size": 8.6}, "rev-vdW-DF2 against r²SCAN+rVV10": {"on_each_member's_sign": {"agree": 2, "disagree": 0}, "on_each_pair's_order": {"agree": 1, "disagree": 0}, "mean_difference": -0.52, "mean_absolute_difference_as_percent_of_the_mean_size": 16.4, "mean_absolute_difference_in_changes_between_members_as_percent_of_their_mean_size": 9.9}, "RPBE against r²SCAN+rVV10": {"on_each_member's_sign": {"agree": 2, "disagree": 0}, "on_each_pair's_order": {"agree": 1, "disagree": 0}, "mean_difference": -1.52, "mean_absolute_difference_as_percent_of_the_mean_size": 48.2, "mean_absolute_difference_in_changes_between_members_as_percent_of_their_mean_size": 6.2}}}]}